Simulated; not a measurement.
{"formula": "Y8SnBi3Te4", "space_group": "R-3m", "property": "plasma frequency and Fermi velocity", "method": {"name": "r²SCAN+rVV10", "program": "The DFT code and BoltzTraP2 26.3.1", "known_error": "In our tests on 28 metals, its plasma frequencies missed the measured ones by 13% in the median and were mostly too high, most of all in the magnets Fe and FeSn, at 1.7 and 2.6 times the measured."}, "notes": ["BoltzTraP2 interpolated the bands from 891 irreducible k-points. The sums over the Fermi surface are at 300 K, without spin–orbit coupling. The plasma frequency is Drude's, unscreened. All electrons are taken to have one mean free path λ, which isn't calculated. Correlations that make electrons heavier are left out."], "structure": {"cell": {"a": 8.801, "c": 21.472}, "sites": [["Y", "6c", 0, 0, 0.2514], ["Y", "18h", 0.1633, 0.8367, 0.0805], ["Sn", "3a", 0, 0, 0], ["Bi", "9e", 0.5, 0, 0], ["Te", "3b", 0, 0, 0.5], ["Te", "9d", 0.5, 0, 0.5]], "relaxed_in": "r²SCAN+rVV10", "starting_structure": "a calculated one from the Alexandria database"}, "values": {"plasma_frequency_eV": 4.01, "rms_fermi_velocity_1e5_m_per_s": 7.58, "resistivity_times_mean_free_path_1e-16_ohm_m2": 23.5, "lowest_plasma_frequency_eV": 4.0, "highest_plasma_frequency_eV": 4.03, "resistivity_times_mean_free_path_along_best_axis_1e-16_ohm_m2": 23.3, "resistivity_times_mean_free_path_along_worst_axis_1e-16_ohm_m2": 23.5}, "ground_state": {"method": "r²SCAN+rVV10", "program": "dft", "energy_above_hull_meV_per_atom": 7, "magnetic_order": "none"}, "notes_on_the_results": {"notes": ["The plasma frequency is 4.00 eV in the ab plane and 4.03 along c, with a root mean square of 4.01. On their own k-mesh, these sums have 0.32 states per eV and atom at the Fermi level.", "The resistivity times λ is 23.5 × 10⁻¹⁶ Ω m² in the ab plane and 23.3 along c, with a harmonic mean of 23.5."]}, "run_times": {"this_property": ["r²SCAN+rVV10 single point with band energies, 9 runs (16 atoms, 98 k-points): from 8 s (bands at 28 k-points) to 1.8 min (bands at 891 k-points) on 16 vCPUs (AMD EPYC), summing to 9.1 min.", "BoltzTraP2, band interpolation and Boltzmann transport, 5 runs (16 atoms, 6 bands): from 3 s (28 irreducible k-points) to 8 s (891 irreducible k-points) on 4 vCPUs (Intel Xeon), summing to 22 s.", "Together these used 2.4 vCPU-hours."]}}